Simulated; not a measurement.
{"material": "amorphous SiO₂/largely crystalline HfO₂ with an oxide layer of 75% Nb and 25% Sn", "family": "dipole layers between amorphous silica and largely crystalline hafnia", "design": {"dopant": "Nb", "codopant": "Sn", "share": 25}, "added_cations_1e14_per_cm2": {"Nb": 5.44, "Sn": 1.81}, "method": "Learned potentials made this structure. NEP89 quenched the two films, and PET-MAD relaxed them, and then, with every mass set to 25 u, melted the middle of the stack at 5000 K, held it at 3200 K for 4.5 ps, cooled it to 1400 K in 9 ps and then to 100 K, and relaxed it. r²SCAN at 500 eV (PAW, Γ point, dipole correction) then relaxed it for up to 12 steps, towards 0.12 eV/Å. Atoms tagged 0 stayed where the potentials put them, and those tagged 2 moved as one body. The undoped stacks' and crystalline oxides' values were calculated beforehand in the DFT code, with the same PAW files. A threshold shift is the vacuum step of a blank, which is the same stack with a layer of HfO₂, less this stack's.", "check_against_measurements": "This method missed its check: for six elements, differences between mean shifts were 0.32 V off, where 0.25 was allowed and predicting no change gives 0.44. That supports a large change's direction, and not its size. The other quantities are unchecked. No measured shift was compared for Nb. No measured shift was compared for Sn.", "limits": "There is no silicon channel, gate metal or fixed charge, and the layer was put at the interface by hand. The potentials have no explicit long-range electrostatics. PET-MAD's energies favour large dipoles more than r²SCAN's do, so it probably exaggerates differences between layers. The slab's free faces can set its gap. The melt's height is fixed by an assumed volume for each oxide, which the added thickness mostly repeats.", "note": "This is one small glass. Its step scatters from glass to glass by 0.6 to 1.2 V, depending on the layer, so only the mean of many is a prediction. A state's shares are as the DFT code divides it among the atoms, and another division would give other shares.", "zero_of_the_shifts": "The blank only adds HfO₂ to HfO₂, which should shift nothing, yet its vacuum step lies 0.26 ± 0.05 V from that of the stack with no layer, for an unknown cause. So the zero of these shifts is unsure by about that much, and those from the blank were mostly more negative than the measured ones. This layer's mean shift is negative from the blank and positive from the stack with no layer, so the calculation doesn't show which way it moves a threshold.", "threshold_shift_of_all_cells_V": {"mean": -0.261, "standard_error": 0.077, "cells": 123, "mean_from_the_stack_with_no_layer": 0.012}, "r2SCAN": {"vacuum_step_hafnia_less_silica_eV": -0.128, "slab_gap_eV": 2.239, "highest_filled_state_shares": {"Si": 0.0, "O": 0.95, "Hf": 0.05, "Nb": 0.0, "Sn": 0.0}, "lowest_empty_state_shares": {"Si": 0.02, "O": 0.41, "Hf": 0.01, "Nb": 0.42, "Sn": 0.15}, "threshold_shift_V": -1.725, "largest_force_left_eV_per_angstrom": 0.097, "dopants": {"Nb": {"effective_coordination_number": 4.7, "oxygen_bond_angstrom": 1.916, "share_of_its_oxygens_on_Si": 0.26, "share_of_its_oxygens_on_Hf": 0.63}, "Sn": {"effective_coordination_number": 4.46, "oxygen_bond_angstrom": 1.981, "share_of_its_oxygens_on_Si": 0.33, "share_of_its_oxygens_on_Hf": 0.56}}, "Si_O_Si_bridges": 41, "oxygens_on_one_Si": 14, "O_O_bonds": 0}, "structure_from_the_learned_potentials": {"cell_angstrom": [10.5, 10.5, 30.0], "elements": "Si Si Si O O O O O Si O O O O O O O O O Si O Si O O O Si O O O O O Si O Si O O Si Si O Si Si Si O O O Si O O O Si O O Si O Si Si O O O O O O O O Si O O O Si Si O Si Si Hf O O Hf Hf O Hf O O O O O O Hf O Hf O Hf Hf O O Hf Hf O O O O Hf O O Hf O O O O Hf Hf Hf O Hf O O O O O Hf O O O O O Hf O Hf Hf O Hf O O O Hf O Hf O O O O O Hf O O O O O O O Nb O O O O O Sn O O O Nb Nb Sn O Nb O O O O Nb O O Nb", "tags": "101000110010010110110100101010110101100011110110011011010001100101011000122122212221121222221212122211121121112211112121112121221111222221211121111111111111111111111111111", "positions_angstrom": [[4.444, 9.135, 11.08], [5.356, 6.507, 6.048], [5.021, 1.223, 9.69], [4.18, 5.397, 5.887], [1.628, 4.806, 5.816], [1.114, 8.47, 7.982], [3.91, 5.32, 10.525], [4.44, 4.338, 15.402], [8.049, 5.33, 6.26], [6.78, 2.412, 8.713], [8.811, 4.349, 13.124], [6.089, 2.103, 6.196], [2.906, 4.525, 8.112], [7.318, 2.922, 11.451], [0.042, 10.028, 6.184], [0.376, 4.422, 14.853], [9.66, 9.164, 19.979], [6.75, 5.894, 5.455], [2.872, 5.612, 9.32], [2.866, 8.793, 11.32], [1.043, 8.726, 6.39], [5.25, 9.16, 12.48], [2.514, 9.02, 5.831], [9.442, 9.755, 8.516], [0.268, 1.763, 9.675], [4.476, 9.098, 7.734], [4.135, 0.079, 10.414], [7.927, 3.803, 6.769], [1.844, 1.402, 15.323], [8.487, 1.21, 6.965], [0.342, 4.71, 10.595], [1.377, 0.798, 10.372], [0.017, 8.71, 9.14], [2.917, 2.979, 12.856], [3.513, 2.834, 6.175], [5.588, 9.981, 13.83], [8.025, 2.954, 12.952], [0.571, 7.324, 5.73], [4.574, 1.642, 6.548], [4.758, 7.742, 8.568], [7.554, 1.941, 10.153], [9.145, 1.662, 10.003], [8.956, 1.572, 12.9], [1.789, 0.12, 12.728], [0.358, 5.767, 6.169], [0.759, 3.218, 10.133], [0.483, 9.028, 10.654], [5.62, 6.753, 7.631], [9.351, 6.058, 8.695], [1.418, 5.743, 9.988], [9.355, 4.978, 9.928], [4.083, 9.208, 6.154], [5.25, 8.158, 10.059], [10.2, 5.086, 13.56], [9.804, 0.37, 7.388], [9.578, 7.443, 9.428], [4.896, 7.964, 5.429], [0.142, 5.61, 7.79], [4.504, 1.344, 8.152], [9.083, 1.017, 15.411], [9.688, 9.584, 13.81], [0.369, 1.413, 8.092], [4.37, 0.25, 5.73], [5.241, 5.417, 14.471], [9.456, 5.36, 5.434], [6.626, 8.921, 20.954], [3.315, 7.041, 8.735], [1.687, 9.933, 11.215], [8.694, 0.359, 13.967], [8.207, 6.273, 7.581], [3.06, 4.377, 6.488], [7.349, 2.369, 7.177], [7.771, 2.683, 16.208], [9.883, 5.162, 24.515], [6.386, 7.969, 24.57], [8.024, 10.351, 20.395], [1.136, 9.12, 24.139], [9.885, 10.412, 24.516], [8.133, 3.869, 24.144], [1.2, 6.148, 18.61], [1.135, 7.65, 22.748], [1.133, 5.126, 22.557], [2.883, 5.162, 24.51], [10.061, 6.693, 13.882], [6.697, 3.534, 17.551], [2.885, 1.286, 23.04], [9.869, 0.936, 20.897], [8.136, 9.119, 24.143], [6.381, 2.719, 24.571], [6.384, 1.283, 23.046], [1.134, 3.87, 24.138], [8.132, 2.398, 22.757], [2.902, 0.402, 20.785], [2.885, 6.536, 23.04], [6.596, 7.533, 19.494], [4.643, 10.375, 22.558], [4.211, 5.524, 18.572], [2.885, 7.972, 24.566], [4.64, 5.126, 22.559], [4.635, 3.87, 24.141], [10.208, 3.377, 20.924], [8.094, 1.69, 19.204], [1.04, 10.301, 20.352], [8.135, 7.649, 22.754], [6.582, 1.009, 16.751], [8.36, 6.847, 18.534], [8.134, 5.123, 22.56], [0.311, 0.978, 16.59], [1.055, 4.908, 20.449], [5.772, 9.748, 17.262], [4.637, 7.65, 22.752], [9.882, 1.284, 23.043], [0.114, 9.548, 16.484], [7.235, 9.516, 18.622], [4.204, 2.743, 17.857], [6.102, 6.201, 20.815], [8.134, 10.374, 22.561], [4.77, 10.036, 20.528], [6.384, 5.16, 24.517], [10.266, 4.266, 18.796], [8.276, 8.135, 15.564], [0.66, 1.1, 18.691], [1.133, 10.375, 22.556], [5.99, 2.149, 18.799], [9.888, 7.972, 24.566], [3.004, 7.3, 18.714], [4.638, 9.12, 24.141], [1.132, 2.399, 22.749], [0.104, 4.862, 16.846], [4.853, 0.347, 18.668], [6.249, 0.952, 20.816], [10.178, 6.449, 20.874], [6.386, 6.534, 23.044], [4.635, 2.4, 22.751], [9.884, 6.535, 23.042], [6.385, 10.41, 24.519], [2.886, 10.412, 24.509], [4.614, 8.26, 19.531], [2.882, 2.722, 24.564], [1.892, 3.857, 17.01], [4.423, 4.82, 20.54], [2.841, 6.421, 20.754], [9.885, 2.722, 24.568], [2.698, 3.799, 20.401], [8.595, 4.831, 16.348], [5.697, 3.437, 20.182], [0.543, 4.89, 12.18], [6.216, 7.47, 17.369], [9.818, 2.468, 19.375], [5.14, 9.207, 15.186], [6.589, 5.915, 15.178], [7.143, 2.81, 14.299], [5.501, 4.752, 13.012], [9.69, 2.598, 17.156], [4.318, 3.914, 11.755], [1.773, 8.312, 14.808], [7.131, 10.402, 13.856], [4.634, 2.59, 10.432], [10.233, 8.215, 15.08], [7.79, 6.627, 16.527], [10.21, 7.448, 19.156], [4.512, 0.768, 13.809], [3.658, 4.28, 17.152], [2.91, 6.456, 16.653], [6.513, 0.686, 10.263], [1.541, 8.648, 19.287], [3.679, 8.802, 17.196], [3.399, 7.862, 15.551], [4.265, 6.715, 14.284], [10.157, 6.874, 16.631], [2.747, 1.366, 13.717]]}, "structure_after_r2SCAN": {"cell_angstrom": [10.5, 10.5, 30.0], "elements": "Si Si Si O O O O O Si O O O O O O O O O Si O Si O O O Si O O O O O Si O Si O O Si Si O Si Si Si O O O Si O O O Si O O Si O Si Si O O O O O O O O Si O O O Si Si O Si Si Hf O O Hf Hf O Hf O O O O O O Hf O Hf O Hf Hf O O Hf Hf O O O O Hf O O Hf O O O O Hf Hf Hf O Hf O O O O O Hf O O O O O Hf O Hf Hf O Hf O O O Hf O Hf O O O O O Hf O O O O O O O Nb O O O O O Sn O O O Nb Nb Sn O Nb O O O O Nb O O Nb", "tags": "101000110010010110110100101010110101100011110110011011010001100101011000122122212221121222221212122211121121112211112121112121221111222221211121111111111111111111111111111", "positions_angstrom": [[4.382, 9.065, 11.052], [5.356, 6.507, 6.048], [5.0, 1.159, 9.684], [4.18, 5.397, 5.887], [1.628, 4.806, 5.816], [1.114, 8.47, 7.982], [3.869, 5.258, 10.529], [4.243, 4.045, 15.379], [8.049, 5.33, 6.26], [6.78, 2.412, 8.713], [8.787, 4.051, 13.097], [6.089, 2.103, 6.196], [2.906, 4.525, 8.112], [7.253, 2.792, 11.428], [0.042, 10.028, 6.184], [0.29, 4.232, 14.856], [9.38, 8.765, 19.935], [6.75, 5.894, 5.455], [2.854, 5.61, 9.323], [2.796, 8.723, 11.197], [1.043, 8.726, 6.39], [5.098, 9.022, 12.482], [2.514, 9.02, 5.831], [9.442, 9.755, 8.516], [0.256, 1.742, 9.681], [4.476, 9.098, 7.734], [4.113, 0.025, 10.411], [7.927, 3.803, 6.769], [1.682, 1.16, 15.325], [8.487, 1.21, 6.965], [0.317, 4.687, 10.6], [1.361, 0.772, 10.385], [0.017, 8.71, 9.14], [2.765, 2.818, 12.825], [3.513, 2.834, 6.175], [5.406, 9.78, 13.871], [7.919, 2.712, 12.935], [0.571, 7.324, 5.73], [4.574, 1.642, 6.548], [4.758, 7.742, 8.568], [7.535, 1.866, 10.121], [9.136, 1.624, 9.993], [8.772, 1.285, 12.824], [1.73, -0.031, 12.746], [0.358, 5.767, 6.169], [0.751, 3.2, 10.126], [0.402, 9.028, 10.668], [5.62, 6.753, 7.631], [9.351, 6.058, 8.695], [1.399, 5.726, 10.0], [9.344, 4.972, 9.918], [4.083, 9.208, 6.154], [5.258, 8.131, 10.051], [10.101, 4.875, 13.564], [9.804, 0.37, 7.388], [9.573, 7.445, 9.409], [4.896, 7.964, 5.429], [0.142, 5.61, 7.79], [4.504, 1.344, 8.152], [8.952, 0.784, 15.329], [9.464, 9.296, 13.762], [0.369, 1.413, 8.092], [4.37, 0.25, 5.73], [5.055, 5.133, 14.467], [9.456, 5.36, 5.434], [6.32, 8.503, 20.881], [3.315, 7.041, 8.735], [1.64, 9.885, 11.208], [8.517, 0.103, 13.921], [8.207, 6.273, 7.581], [3.06, 4.377, 6.488], [7.349, 2.369, 7.177], [7.552, 2.368, 16.201], [9.552, 4.696, 24.464], [6.056, 7.502, 24.519], [7.726, 9.953, 20.349], [0.806, 8.654, 24.088], [9.554, 9.945, 24.465], [7.803, 3.403, 24.093], [0.914, 5.762, 18.541], [0.804, 7.184, 22.698], [0.802, 4.659, 22.506], [2.553, 4.696, 24.459], [9.809, 6.447, 13.901], [6.459, 3.192, 17.543], [2.554, 0.82, 22.989], [9.556, 0.519, 20.848], [7.806, 8.652, 24.092], [6.051, 2.253, 24.52], [6.053, 0.816, 22.995], [0.804, 3.404, 24.087], [7.802, 1.932, 22.706], [2.597, -0.004, 20.735], [2.555, 6.07, 22.989], [6.277, 7.111, 19.459], [4.312, 9.909, 22.507], [3.931, 5.141, 18.512], [2.555, 7.506, 24.515], [4.309, 4.66, 22.508], [4.304, 3.403, 24.09], [9.927, 2.965, 20.889], [7.8, 1.311, 19.174], [0.734, 9.907, 20.306], [7.805, 7.183, 22.703], [6.396, 0.651, 16.698], [8.065, 6.452, 18.52], [7.803, 4.656, 22.509], [0.129, 0.714, 16.575], [0.768, 4.507, 20.404], [5.574, 9.387, 17.207], [4.307, 7.184, 22.701], [9.552, 0.817, 22.992], [-0.104, 9.296, 16.45], [6.999, 9.121, 18.574], [3.975, 2.306, 17.68], [5.776, 5.764, 20.75], [7.803, 9.907, 22.51], [4.46, 9.631, 20.474], [6.053, 4.694, 24.466], [9.987, 3.894, 18.761], [8.028, 7.885, 15.576], [0.402, 0.742, 18.666], [0.802, 9.909, 22.505], [5.721, 1.764, 18.747], [9.557, 7.505, 24.516], [2.719, 6.922, 18.639], [4.308, 8.654, 24.09], [0.802, 1.932, 22.698], [-0.089, 4.593, 16.851], [4.619, -0.058, 18.606], [5.948, 0.526, 20.772], [9.866, 6.035, 20.811], [6.055, 6.067, 22.993], [4.305, 1.934, 22.7], [9.553, 6.068, 22.991], [6.054, 9.944, 24.468], [2.555, 9.946, 24.458], [4.3, 7.851, 19.495], [2.552, 2.256, 24.513], [1.64, 3.476, 17.0], [4.098, 4.404, 20.492], [2.52, 5.98, 20.705], [9.554, 2.255, 24.517], [2.388, 3.382, 20.237], [8.415, 4.521, 16.339], [5.342, 2.995, 20.142], [0.485, 4.823, 12.19], [5.954, 7.101, 17.31], [9.531, 2.094, 19.339], [4.908, 8.923, 15.147], [6.421, 5.611, 15.146], [7.019, 2.581, 14.265], [5.372, 4.5, 13.007], [9.428, 2.238, 17.165], [4.138, 3.795, 11.735], [1.512, 8.007, 14.772], [6.95, 10.178, 13.891], [4.642, 2.523, 10.431], [9.978, 7.971, 15.077], [7.585, 6.33, 16.51], [9.922, 7.058, 19.12], [4.389, 0.611, 13.877], [3.412, 3.889, 17.109], [2.607, 6.111, 16.582], [6.505, 0.598, 10.166], [1.256, 8.25, 19.243], [3.436, 8.434, 17.15], [3.135, 7.533, 15.508], [4.06, 6.411, 14.265], [9.885, 6.624, 16.663], [2.639, 1.23, 13.764]]}, "run_times": ["melt and quench of 2 cells with the learned potential PET-MAD, 64 runs (171 atoms): 3,361 to 6,929 s each on 4 vCPUs (AMD EPYC, Intel Xeon).", "r²SCAN relaxation, 128 runs (171 atoms): 155 to 892 s each on 16 vCPUs (AMD EPYC, Intel Xeon).", "HSE06 single point, 4 runs (171 atoms): 633 to 824 s each on 16 vCPUs (AMD EPYC, Intel Xeon)."]}